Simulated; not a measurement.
{"formula": "PbF2", "space_group": "Fm-3m", "property": "the optical frequencies, with the atoms that move in each", "method": {"name": "lattice dynamics at Γ, starting from the crystal as relaxed in B3LYP", "program": "our DFT code", "run_in": "B3LYP", "as_run": ["Our DFT code calculated the vibrations at Γ by perturbation theory in B3LYP, for the relaxed crystal."], "in_general": "The harmonic frequencies at the zone centre of the primitive cell are calculated in the ground state's own method and magnetic order, for a metal or an insulator. They leave out the longitudinal shift, anharmonicity and the rest of the zone, so they can't show that a crystal is stable. Against 15 or more crystals' measurements, r²SCAN's and HSE06's highest frequency was typically 2 or 3% off, more if soft. Our DFT code gives the force constants, or VASP the forces on displaced atoms, from which our own scripts take them. The scripts impose the crystal's symmetry and the acoustic sum rule, and find the modes."}, "notes": ["Our DFT code calculated the vibrations at Γ by perturbation theory in B3LYP, for the relaxed crystal."], "values": {"lowest_optical_vibration_at_Γ_in_cm⁻¹": 88, "highest_vibration_at_Γ_without_the_longitudinal_shift_in_cm⁻¹": 239}, "structure": {"cell": {"a": 6.003}, "sites": [["Pb", "4a", 0, 0, 0], ["F", "8c", 0.25, 0.25, 0.25]], "relaxed_in": "B3LYP", "starting_structure": "a measured one from the Crystallography Open Database"}, "notes_on_the_results": {"notes": ["Optical vibrations at Γ in cm⁻¹, each with the element that has the largest share of its kinetic energy: 88 (×3, 85% F), 239 (×3, 100% F). In a polar crystal these are the transverse frequencies.", "Each element's frequency in cm⁻¹, if one of its atoms moved in every primitive cell, all in step, with the other atoms held, as a root mean square over sites and directions: Pb 35 and F 178. The root mean square of all the frequencies at Γ, with the three acoustic ones as zero, is 147 cm⁻¹."]}, "run_times": {"this_calculation": ["Our DFT code, B3LYP DFPT Γ-point phonons with their ground state (3 atoms, 6×6×6 k-mesh): 54 s on 16 vCPUs (Intel Xeon)."]}}